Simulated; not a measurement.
{"step": "SiClCH2CHCH2* → CH2CHCH2* + SiCl*", "face": "δ-Ni₂Si(100)", "about": "Part of a network of reactions for the thermal atomic layer deposition of Ni2Si on itself. The slab was cut from the crystal at rev-vdW-DF2's lattice (a = 5.016, b = 3.715, c = 7.040 Å), and is 6.9 Å thick, with its lowest 44% of atoms held and Ni outermost. In rev-vdW-DF2 it had the lowest surface energy, by only 1 to 3%, of 57 endings of 9 low-index faces that aren't polar, each in its smallest cell, at chemical potentials midway between those of the film's equilibria with its two neighbouring solids. In rev-vdW-DF2's tests of this slab with Cl, CO and an adatom, a finer k-mesh than the energies' moved an energy of adsorption by up to 0.007 eV (0.5%), a wider cell (where the site was the same) by 0.009 eV (0.7%), and more held layers by 0.07 eV (5.0%), where the percentages are of those energies' mean size. The film is taken to be this form of the crystal, though it may grow in another, or be amorphous.", "method": "Plane-wave PAW DFT in our DFT code. rev-vdW-DF2 made the structures and vibrations, from starts that learned potentials proposed, and r²SCAN+rVV10, optB88-vdW and RPBE are single points on those structures. optB88-vdW is close kin to rev-vdW-DF2, so their agreement shows little, and RPBE has no dispersion, so it binds large fragments too weakly. A star marks what is adsorbed. Each fragment is alone in its cell on a clean face, where a film that grows is crowded and rough. Energies are electronic, with no zero-point energy unless they say so. The slab is Ni48Si24, with its lowest 32 atoms held, in a cell of 1.05 nm² by 22.5 Å, with a dipole correction. Its k-mesh is 2×2 shifted for structures and 3×3 for energies, which are extrapolated from a Gaussian smearing of 0.2 eV. Each energy had a search for lower electronic states. rev-vdW-DF2's also tested for a magnet, and the other methods have spin only where it found one. Wavenumbers are with the slab held still, so by the reduced mass the stretch of a bond to one of its atoms is too low, by up to about half where that atom is much the lighter. Reactants and products are each at their lowest found, and apart, from runs that aren't among those timed here. Atoms count as bonded within 1.22 times the sum of their covalent radii plus 0.1 Å, and hollows of different stacking aren't told apart.", "search": "The learned potential PET-MAD began 18 scans and 40 guesses with the bonds half made, and refined the lowest, which it also tried at 24 other places. Another learned potential climbed from 32 copies of the lowest tops. DFT tried 2 of the lowest paths, and a lower one may exist. Moves between sites and conformers are taken to be faster than the step. One calculator jumped between all these structures, which is the likely cause of any warning on its trajectory's energy.", "known_errors": ["Against 15 barriers of small molecules on Ru, Rh, Ir and NiAl, derived from measurements (three are those of functionals that match molecular beams, one of them RPBE), the mean absolute error was 0.41 eV (46% of the mean size) in rev-vdW-DF2, 0.50 (55%) in r²SCAN+rVV10, 0.35 (39%) in optB88-vdW and 0.16 (18%) in RPBE. On average rev-vdW-DF2 put the 7 from the gas 0.56 eV (77%) too low, the 5 splittings on the surface 0.29 eV (31%) too low and the 3 recombinations 0.28 eV (22%) too high. In rev-vdW-DF2, 29 differences between them of over 0.2 eV (0.87 on average) were 58% off, and 86% had the right sign. So rev-vdW-DF2 missed our pass mark (0.2 eV and 25%, with differences under 50% off and 85% right in sign). RPBE met it. Trends between faces are barely tested. No measured case had a halogen, a precursor or a large ligand, or was on Mo or a silicide.", "A random 162 steps were searched again on PET-MAD alone, about three times as hard and from another seed. In rev-vdW-DF2 its top was over 0.1 eV lower (about 14% of a typical barrier) in 24, and that much higher in 11. Only 10 of the lower ones were converged saddles that lead to the products, and those were at most 0.5 eV lower.", "As a test of the program alone, VASP made r²SCAN+rVV10 single points on the same structures for 1099 steps of smaller fragments without spin. Its barriers differed from our DFT code's by a mean 0.004 eV (0.6% of their mean size), and by at most 0.03."], "outcome": "The top is a saddle that was converged on DFT's forces, with a negative curvature along its mode. DFT relaxations from its two sides gave the structures before and after it. Those could stop at 0.05 eV/Å, so either may be a shelf and no true minimum.", "top_above_the_reactants_eV": {"rev-vdW-DF2": 0.7, "r²SCAN+rVV10": 0.76, "optB88-vdW": 0.7, "RPBE": 0.63, "range": "0.13 eV, 19% of their mean size (0.06 eV without RPBE)"}, "reaction_energy_eV": {"rev-vdW-DF2": 0.14, "r²SCAN+rVV10": 0.29, "optB88-vdW": 0.12, "RPBE": -0.17, "range": "0.46 eV, 256% of their mean size (0.17 eV without RPBE)", "signs": "differ, but only by RPBE's"}, "rates": {"about": "By transition-state theory, at kT/h over the highest in free energy of the top and the two sides, with no tunnelling, diffusion or count of equivalent paths. Where two fragments meet, a constant is per site, and is to be multiplied by both coverages. The adsorbate's atoms vibrate harmonically on a rigid slab, with imaginary modes and those under 50 cm⁻¹ raised to that, which understates the entropy of what is loosely bound.", "°C": [200, 300, 400], "forward": {"rev-vdW-DF2_zero_point_change_to_the_top_eV": -0.04, "rev-vdW-DF2_prefactor_over_the_top_at_300_°C_per_s": "1.2e+13", "log10_rate_constant_per_s": {"rev-vdW-DF2": [6.0, 7.3, 8.2], "r²SCAN+rVV10": [5.3, 6.7, 7.7], "optB88-vdW": [5.9, 7.2, 8.1], "RPBE": [6.7, 7.9, 8.7], "range": [1.4, 1.2, 1.0], "range_without_RPBE": [0.7, 0.6, 0.5]}}, "backward": {"rev-vdW-DF2_zero_point_change_to_the_top_eV": -0.01, "rev-vdW-DF2_prefactor_over_the_top_at_300_°C_per_s": "8.4e+11", "log10_rate_constant_per_s": {"rev-vdW-DF2": [6.1, 7.1, 7.8], "r²SCAN+rVV10": [6.9, 7.8, 8.4], "optB88-vdW": [5.8, 6.9, 7.6], "RPBE": [3.5, 5.0, 6.0], "range": [3.4, 2.8, 2.4], "range_without_RPBE": [1.1, 0.9, 0.8]}}}, "in_rev-vdW-DF2": {"apart": {"SiClCH2CHCH2*": "C to 1 Ni (×2); Si to 3 Ni and 1 Si; Cl to 1 Ni", "CH2CHCH2*": "C to 1 Ni (×3)", "SiCl*": "Si to 4 Ni and 1 Si"}, "along_the_path": {"before": {"eV_against_the_top_on_the_structures_mesh": -0.44, "parting_C6–Si9_Å": 1.95, "bonded": "C to 1 Ni (×2); Si to 2 Ni and 1 Si"}, "top": {"eV_against_the_top_on_the_structures_mesh": 0.0, "parting_C6–Si9_Å": 2.45, "bonded": "C to 1 Ni (×3); Si to 3 Ni and 1 Si"}, "after": {"eV_against_the_top_on_the_structures_mesh": -0.49, "parting_C6–Si9_Å": 4.15, "bonded": "C to 1 Ni (×3); Si to 4 Ni and 3 Si"}}, "at_the_top": {"bonds_to_the_slab_Å": {"C1–Ni(s)": [2.06], "C4–Ni(s)": [2.15], "C6–Ni(s)": [2.1], "Si9–Ni(s)": [2.27, 2.33, 2.42], "Si9–Si(s)": [2.44]}, "own_bonds_Å": {"C1–C4": 1.4, "C4–C6": 1.47, "Si9–Cl10": 2.11}, "bader_charge_e": 0.01, "bader_charges_e": {"C1": -0.13, "C4": -0.08, "C6": -0.29, "Si9": 1.01, "Cl10": -0.72}, "work_function_eV": {"clean": 4.95, "with_it": 4.73}, "d_band_centre_of_the_bonded_atoms_when_clean_eV": -1.48, "largest_move_of_a_slab_atom_Å": 0.76, "wavenumbers_cm-1": "144i 57 71 108 137 145 228 246 286 336 410 469 496 564 713 860 906 921 941 1018 1169 1217 1356 1404 1478 2933 3002 3028 3036 3117", "structure_Å": "C1 0.00 0.00 2.17; H2 0.77 0.63 2.62; H3 0.13 -1.08 2.29; C4 -1.28 0.52 1.92; H5 -2.11 -0.18 1.76; C6 -1.64 1.93 2.05; H7 -1.09 2.45 2.84; H8 -2.72 2.11 2.23; Si9 0.08 3.23 0.89; Cl10 0.91 4.04 2.65; Ni(s) -0.07 0.38 0.14; Ni(s) -2.17 2.70 0.16; Si(s) -0.38 2.45 -1.38; Ni(s) -0.81 4.68 -0.61; Ni(s) 1.69 2.18 -0.44"}}, "notes_on_the_results": {"doubts": ["The top moves an atom of the slab by 0.76 Å, so it doesn't simply lie on the face as that was cut."]}, "run_times": ["a search for a fragment's poses with the learned potential PET-MAD (82 atoms): 695 s on 16 vCPUs (AMD EPYC).", "a search for a step's saddles with the learned potential PET-MAD (82 atoms): 2,063 s on 16 vCPUs (AMD EPYC).", "rev-vdW-DF2 search for a saddle and its ends in our DFT code, with the learned potential PET-MAD choosing the steps (82 atoms): 649 s on 16 vCPUs (AMD EPYC).", "rev-vdW-DF2 relaxation of a slab in our DFT code (72 atoms): 23 s on 16 vCPUs (AMD EPYC).", "rev-vdW-DF2 single point on a slab in our DFT code, with a search for lower electronic states, 3 runs (72 to 82 atoms): 21 to 240 s each on 16 vCPUs (AMD EPYC).", "r²SCAN+rVV10 single point on a slab in our DFT code, with a search for lower electronic states, 2 runs (72 to 82 atoms): 89 to 786 s each on 16 vCPUs (AMD EPYC, Intel Xeon).", "optB88-vdW single point on a slab in our DFT code, with a search for lower electronic states, 2 runs (72 to 82 atoms): 32 to 389 s each on 16 vCPUs (AMD EPYC, Intel Xeon).", "RPBE single point on a slab in our DFT code, with a search for lower electronic states, 2 runs (72 to 82 atoms): 26 to 130 s each on 16 vCPUs (AMD EPYC, Intel Xeon).", "searches for saddles and their ends with a learned potential, and not DFT (82 atoms): 34 s on one shared H100.", "rev-vdW-DF2 force constants of an adsorbate by finite differences in our DFT code, 2 runs (82 atoms): 416 to 1,010 s each on 16 vCPUs (AMD EPYC, Intel Xeon)."]}